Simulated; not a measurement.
{"formula": "Rb3PrTb2S6", "space_group": "C2/m", "property": "relaxed structure and formation energy", "method": {"name": "r²SCAN+rVV10", "program": "our DFT code"}, "notes": ["A learned potential took the relaxation's first steps, and DFT finished it. No distortion of lower symmetry was looked for, except any that an order of spins or orbitals brings, so the crystal may be unstable against one.", "The hull is built from a list of measured and predicted phases of these elements, in the same method. Most of those were relaxed by a learned potential and then loosely by DFT, which in a few left the potential's cell as it was.", "A label such as Rb1 counts that element's sites, in the structure's order.", "The formation energy is relative to bcc Rb, double hcp Pr, hcp Tb (taken without spin, though weak 5d moments would lower that metal by about 20 meV per atom in r²SCAN with 4f frozen) and orthorhombic S₈.", "Our list of phases has no other structure of this formula, so none was compared.", "Pr and Tb are calculated as trivalent, with their 4f electrons held in the core, so those moments and levels are left out. Their PAW files are pslibrary's, regenerated with an added f projector that was set by agreement with VASP.", "Holding 4f in the core leaves false steps in formation energy from one lanthanide to the next. The energy above the hull mostly cancels these steps. A frozen 4f shell overstates the lanthanides' contraction. In our r²SCAN tests against measured cells, insulators' volumes were typically 2% too large with Pr or Nd and 1 to 2% too small with Dy to Tm, against 0.5% too large with Y, La or Lu.", "The gap in r²SCAN+rVV10 is usually too narrow, but the 4f levels that are left out, above all Pr's and Tb's, can really lie inside a wide gap, and make the real one narrower still."], "structure": {"cell": {"a": 7.129, "b": 12.349, "c": 7.984, "beta": 107.33}, "sites": [["Rb", "2a", 0, 0, 0], ["Rb", "4g", 0, 0.335, 0], ["Pr", "2d", 0, 0.5, 0.5], ["Tb", "4h", 0, 0.1668, 0.5], ["S", "4i", 0.2226, 0, 0.6965], ["S", "8j", 0.2372, 0.3285, 0.6969]], "relaxed_in": "r²SCAN+rVV10", "before_relaxation": {"source": "a calculated one from the Alexandria database", "space_group": "C2/m", "cell": {"a": 7.192, "b": 12.457, "c": 8.072, "beta": 107.29}, "sites": [["Rb", "2a", 0, 0, 0], ["Rb", "4g", 0, 0.3344, 0], ["Pr", "2d", 0, 0.5, 0.5], ["Tb", "4h", 0, 0.1668, 0.5], ["S", "4i", 0.2224, 0, 0.6942], ["S", "8j", 0.236, 0.3288, 0.6945]]}}, "values": {"formation_energy_eV_per_atom": -2.155, "energy_above_hull_meV_per_atom": 4, "band_gap_eV": 2.56, "gap_is_direct": false, "least_direct_gap_eV": 2.87, "density_g_per_cm3": 4.49, "volume_Å3_per_atom": 27.96, "magnetic_order_without_4f_moments": "none", "dimensions_of_bonding": 3, "is_polar": false, "nearest_neighbours_Å": {"Tb–S": 2.78, "Pr–S": 2.87, "Rb–S": 3.27}, "neighbours": {"Rb1": "6 S (2 at 3.27 and 4 at 3.34 Å) [RbS₆ octahedron, angles 76 to 104°]", "Rb2": "6 S (2 at 3.28, 2 at 3.33 and 2 at 3.34 Å) [RbS₆ octahedron, angles 76 to 105°]", "Pr": "6 S at 2.87 Å [PrS₆ octahedron, angles 85 to 95°]", "Tb": "6 S at 2.78 Å [TbS₆ octahedron, angles 84 to 94°]", "S1": "2 Tb at 2.78 Å, 1 Pr at 2.87 Å and 3 Rb (1 at 3.27 and 2 at 3.33 Å)", "S2": "2 Tb at 2.78 Å, 1 Pr at 2.87 Å and 3 Rb (1 at 3.28 and 2 at 3.34 Å)"}, "lowest_mixture_of_other_formulas": [{"formula": "RbTbS2", "space_group": "R-3m", "share_of_atoms": 0.667, "formation_energy_eV_per_atom": -2.179, "structure_is_from": "the Materials Project"}, {"formula": "RbPrS2", "space_group": "R-3m", "share_of_atoms": 0.333, "formation_energy_eV_per_atom": -2.118, "structure_is_from": "the Materials Project"}], "energy_above_that_mixture_meV_per_atom": 4}, "notes_on_the_results": {"notes": ["Through its 6 S, Pr shares edges with 6 Tb. Through its 6 S, Tb shares edges with 3 Pr and 3 Tb. That count leaves out Rb.", "No moments survive from a start with parallel spins.", "The band gap is indirect, from Γ to the zone-boundary point k = (0, 1, 0). The least direct gap lies at a point near k = (0.5, 0.36, −0.47). Here k is in the reciprocal axes of the conventional cell."], "on_the_method": {"known_error": "On compounds with a large volume per atom in our tests, it missed measured formation enthalpies by 0.06 eV per atom and volumes by 1.7% on average. Its competing phases and elements may have used any of our builds. Put on one zero, their energies agreed within 0.13 meV per atom in nine of ten, but about one magnetic run in fifty ended in another state."}}, "run_times": {"relaxation_and_ground_state": ["The learned potential PET-OMat, first guess at the structure, which DFT may not use (12 atoms): 14 s on 4 vCPUs (AMD EPYC).", "Our DFT code, r²SCAN+rVV10 single point (12 atoms, 30 k-points, spin-polarised): 44 s on 4 vCPUs (Intel Xeon).", "Our DFT code, r²SCAN+rVV10 single point (12 atoms, 108 k-points): 10 s on 16 vCPUs (Intel Xeon).", "Our DFT code, r²SCAN+rVV10 relaxation (12 atoms, 30 k-points, 4 steps): 14 s on 16 vCPUs (Intel Xeon).", "Our DFT code, r²SCAN+rVV10 single point with band energies, 3 runs (12 atoms, 30 k-points): from 7 s (bands at 30 k-points) to 24 s (bands at 69 k-points) on 16 vCPUs (Intel Xeon), summing to 43 s.", "Together these used 22 vCPU-minutes."]}}